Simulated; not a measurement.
{"formula": "TiNiSb", "space_group": "F-43m", "property": "relaxed structure and ground state", "method": {"name": "rev-vdW-DF2", "program": "VASP 6.6.1", "in_general": "The crystal is relaxed with density functional theory in VASP, a plane-wave PAW code, using rev-vdW-DF2, a nonlocal van der Waals functional, with spin. DFT starts from a learned potential's guess (PET-MAD or PET-OMat) where that lies near the starting structure, and from the starting structure too where the guess goes far. A few collinear magnetic orders are tried wherever a moment survives, and the relaxation keeps the starting symmetry unless such an order lowers it. All this is at 0 K, for perfectly ordered crystals, without zero-point energy, spin–orbit coupling or a Hubbard U. VASP gives the energies, forces and stresses, and our own optimiser moves the atoms and the cell, with the stress corrected for the finite cutoff."}, "values": {"volume_Å3_per_atom": 17.28, "density_g_per_cm3": 7.31, "formation_energy_eV_per_atom": -0.495, "band_gap_eV": 0.0, "magnetic_order": "none"}, "structure": {"cell": {"a": 5.919}, "sites": [["Ti", "4a", 0, 0, 0], ["Ni", "4c", 0.25, 0.25, 0.25], ["Sb", "4b", 0.5, 0.5, 0.5]], "relaxed_in": "rev-vdW-DF2", "starting_structure": "a measured one from the Crystallography Open Database", "before_relaxation": {"space_group": "F-43m", "cell": {"a": 5.878}, "sites": [["Ti", "4a", 0, 0, 0], ["Ni", "4c", 0.25, 0.25, 0.25], ["Sb", "4b", 0.5, 0.5, 0.5]]}}, "measured": ["Measured at an unlisted temperature: a = 5.878 Å (Acta Physica Polonica, A 44, 147, 1973; COD 1539550). The relaxed volume is 2.1% larger."], "notes_on_the_results": {"notes": ["Relaxed TiNiSb: space group F-43m, 3 atoms in the primitive cell, 17.28 Å³ per atom, 7.31 g/cm³", "Neighbours: Ti has 4 Ni at 2.56 Å and 6 Sb at 2.96 Å. Ni has 4 Sb at 2.56 Å and 4 Ti at 2.56 Å. Sb has 4 Ni at 2.56 Å and 6 Ti at 2.96 Å.", "Formation energy: −0.495 eV per atom, from ω-Ti (space group P6/mmm; rev-vdW-DF2 puts this form 11 meV per atom lower than hcp Ti), ferromagnetic fcc Ni (space group Fm-3m) and rhombohedral Sb (space group R-3m).", "Magnetism: no moments. No lower state came from starting with parallel or opposed spins.", "Band gap (rev-vdW-DF2): none, so it is a metal. The density of states at the Fermi level, averaged over about 0.1 eV, is 1.10 per eV per atom."]}, "run_times": {"this_calculation": ["VASP, rev-vdW-DF2 single point, 12 runs (light settings): from 13 s (3 atoms, 432 k-points) to 2.5 min (6 atoms, 256 k-points, spin-polarised) on 16 vCPUs, summing to 13 min.", "The learned potential PET-OMat, finite-difference Hessian to precondition DFT's relaxation, 2 runs (3 atoms): 9 to 11 s each on 4 vCPUs (AMD EPYC).", "VASP, rev-vdW-DF2 relaxation, 2 runs (3 atoms, 3 steps): 63 s (7×7×7 k-mesh) and 2.1 min (13×13×13 k-mesh) on 16 vCPUs.", "VASP, rev-vdW-DF2 single point with band energies (3 atoms, 1,024 k-points, bands at 83 k-points): 30 s on 16 vCPUs (AMD EPYC).", "Together these used 4.4 vCPU-hours."]}}